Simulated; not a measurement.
{"formula": "CaMn2SbO4", "space_group": "C2/c", "property": "a calculation that gave no result", "of": {"calculation": "magnetocrystalline anisotropy", "settings": {"functional": "r2SCAN", "self-consistent": false}}, "method": {"name": "magnetocrystalline anisotropy, for the crystal as relaxed in r²SCAN+U (U = 1.7 eV on Mn)", "program": "dft"}, "notes": ["The remaining notes are on the crystal's structure and ground state.", "r²SCAN+U can choose the wrong magnetic order, or give one to a crystal that really has none."], "caution": "The crystal's structure or ground state is in some doubt; see the notes after the results.", "structure": {"cell": {"a": 8.833, "b": 9.066, "c": 6.571, "beta": 125.39}, "sites": [["Ca", "4c", 0.25, 0.25, 0], ["Mn", "4a", 0, 0, 0], ["Mn", "4d", 0.25, 0.25, 0.5], ["Sb", "4b", 0, 0.5, 0], ["O", "8f", 0.0311, 0.2486, 0.5364], ["O", "8f", 0.2001, 0.0116, 0.3869]], "relaxed_in": "r²SCAN+U (U = 1.7 eV on Mn)", "starting_structure": "a calculated one from the Alexandria database"}, "ground_state": {"method": "r²SCAN+U", "program": "dft", "energy_above_hull_meV_per_atom": 288, "magnetic_order": "ferrimagnetic", "kind_of_order_is_decided_in_this_method": false}, "notes_on_the_results": {"notes": ["The anisotropy is not settled, since the spins' response to spin–orbit coupling comes out unstable. An unstable response may be the method's fault, or the calculated collinear order may be no minimum.", "The remaining notes are on the crystal's structure and ground state.", "Its opposed Mn moments are equal, as in an antiferromagnet, and it counts as ferrimagnetic only because no symmetry relates their sites.", "The crystal comes out as a metal with its U, which suits insulators: a U favours moments, and an order of charges or orbitals that would open a gap can be missed."]}, "run_times": {"this_calculation": ["r²SCAN single point with force-theorem magnetic anisotropy, stopped by an error, 3 runs (16 atoms, 180 k-points, spin-polarised): 53 to 94 s each on 16 vCPUs (AMD EPYC), summing to 3.6 min."]}}